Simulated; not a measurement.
{"formula": "NaLi2AcAs2", "space_group": "P-3m1", "property": "electric field gradients and quadrupole couplings", "method": {"name": "r²SCAN", "program": "dft", "known_error": "In our tests on 74 crystals, 83 quadrupole couplings of various elements lay typically 10% from the measured ones, and within 25% four times in five, though small ones can be far off."}, "notes": ["The gradients are for atoms at rest. Vzz is the tensor's principal value of largest size. A coupling is the size of eQVzz/h, for the isotope's tabulated quadrupole moment Q (Stone, IAEA, INDC(NDS)-0833, 2021).", "We haven't compared a gradient at Ac with measurement, so the known error doesn't cover it.", "The values leave out spin–orbit coupling.", "The remaining notes are on the crystal's structure and ground state.", "The gap in r²SCAN is typically 20 to 30% too narrow, by our tests."], "structure": {"cell": {"a": 4.514, "c": 7.414}, "sites": [["Na", "1a", 0, 0, 0], ["Li", "2d", "1/3", "2/3", 0.1451], ["Ac", "1b", 0, 0, 0.5], ["As", "2d", "1/3", "2/3", 0.7596]], "relaxed_in": "r²SCAN", "starting_structure": "a calculated one from the Alexandria database"}, "values": {"sites": {"Na": {"Vzz_1e21_V_per_m2": -0.037, "asymmetry": 0.0, "isotope": "23Na", "quadrupole_coupling_size_MHz": 0.092, "highest_NQR_line_MHz": 0.046}, "Li": {"Vzz_1e21_V_per_m2": 0.029, "asymmetry": 0.0, "isotope": "7Li", "quadrupole_coupling_size_MHz": 0.028, "highest_NQR_line_MHz": 0.014}, "Ac": {"Vzz_1e21_V_per_m2": -1.28, "asymmetry": 0.0}, "As": {"Vzz_1e21_V_per_m2": 1.01, "asymmetry": 0.0, "Vzz_axis": "along c (towards a neighbouring Li)", "isotope": "75As", "quadrupole_coupling_size_MHz": 7.59, "highest_NQR_line_MHz": 3.79}}}, "ground_state": {"method": "r²SCAN", "program": "dft", "energy_above_hull_meV_per_atom": 0, "magnetic_order": "none"}, "notes_on_the_results": {"notes": ["By Löwdin's projections, As's p orbital along the axis of Vzz holds 1.46 electrons, and the two across it 1.46 each on average. These counts move charge from anions to cations, so they compare only between sites with like neighbours, and to about 0.03 electron. In our tests an imbalance of under 0.2 electron followed the gradient poorly."]}, "run_times": {"this_property": ["r²SCAN single point with electric field gradients (6 atoms, 320 k-points): 12 s on 4 vCPUs (Intel Xeon).", "r²SCAN single point (6 atoms, 320 k-points): 13 s on 4 vCPUs (Intel Xeon).", "Together these used 1.7 vCPU-minutes."]}}